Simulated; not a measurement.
{"formula": "LiIO3", "space_group": "P4_2/n", "property": "Bader charges", "method": {"name": "r²SCAN, with Bader's analysis of the density", "program": "our DFT code", "known_error": "In our tests on over 100 crystals, our DFT code's and VASP's mean charges of an element differed by 0.01 e in the median, and by about 0.3 e at most, in perchlorates, where our DFT code's match a calculation with all the electrons."}, "notes": ["Sites are numbered by element in the order of the structure's list, and are given only where an element's atoms differ by 0.05 e or more.", "A Bader charge is not an oxidation state: in a salt it's usually smaller, and in an alloy it also counts how the atoms share the space.", "Our own script averages the atoms' charges, and gives any maximum of the density on a bond between two like atoms of a non-metal or metalloid to those atoms.", "The values leave out spin–orbit coupling.", "The remaining notes are on the crystal's structure and ground state.", "The gap in r²SCAN is typically 20 to 30% too narrow, by our tests."], "structure": {"origin_choice": 2, "cell": {"a": 9.786, "c": 6.117}, "sites": [["Li", "8g", 0.069, 0.2282, 0.1017], ["I", "8g", 0.0328, 0.7424, 0.3823], ["O", "8g", 0.0556, 0.3431, 0.8384], ["O", "8g", 0.0823, 0.2977, 0.3948], ["O", "8g", 0.1192, 0.8338, 0.9364]], "relaxed_in": "r²SCAN", "starting_structure": "a measured one from the Crystallography Open Database"}, "values": {"mean_charges_e": {"Li": 0.91, "I": 2.69, "O": -1.2}, "charges_of_unlike_sites_e": {"O1": -1.17, "O2": -1.23, "O3": -1.2}, "mean_basin_volumes_Å3": {"Li": 3.1, "I": 18.2, "O": 17.3}}, "ground_state": {"method": "r²SCAN", "program": "our DFT code", "energy_above_hull_meV_per_atom": 0, "magnetic_order": "none"}, "run_times": {"this_property": ["Our DFT code, r²SCAN single point with Bader charges (40 atoms, 72 k-points): 27 s on 16 vCPUs (Intel Xeon)."]}}